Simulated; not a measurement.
{"material": "amorphous Ta₈₉Si₁₁ oxide", "family": "optical oxide films and glasses", "design": {"base": "Ta", "second": "Si", "second_percent": 11, "third": null, "third_percent": 0, "fourth": null, "fourth_percent": 0}, "nominal_atomic_percent": {"O": 70.97, "Si": 3.19, "Ta": 25.83}, "method": "One cell of this glass, which learned potentials quenched from the melt and DFT then relaxed. One cell's values scatter about the glass's. Springs kept the hot anions from pairing. So fast a quench leaves more disorder than a real glass has, and the composition may really crystallise or unmix. VASP then calculated the cells in r²SCAN+rVV10 at one k-point, without spin. A cell counts as relaxed if no force is over 0.15 eV/Å. A learned potential proposes how the ions follow a strain or a field, and directions in which it slides are pinned. That can leave one cell's modulus a fifth too high. The moduli are Voigt's averages, an upper bound. Neighbours are counted within 1.32 times the cation's usual distance to its three nearest anions, and their means are over the cations. The mean bond length averages each kind of bond's median. The formation energy is from the elements' crystals and molecules, whose runs had their own cutoff and k-meshes, with no correction. The electrons' responses are plain r²SCAN's. The spectrum is of independent electrons on a finer mesh, with the empty bands raised by HSE06's shift. Tauc's line is fitted where α is 30,000 to 200,000 per cm, and no gap is given where it ends well below the cells' lowest transitions. The index is at 633 nm, from ε∞ in a finite field, with that spectrum's dispersion.", "check_against_measurements": {"summary": "Against measurements on dense films and bulk glasses of oxides and oxynitrides, this method's mean error, and its root-mean-square error in a change, were: density 1% low and 5% (45 cases); Young's modulus 18% low and 21% (29 cases); index 1% high and 3% (34 cases); dielectric constant κ 3% low and 37% (76 cases); Tauc gap 13% low and 23% (31 cases, and 1 with no value). Over amorphous materials of all sorts, they were 1% high and 2% for 50 bond lengths, and 1% high and 13% for 53 coordination numbers. No formation energy or thermal conductivity was compared.", "properties": {"density": {"bar": "met", "least_change_taken_as_resolved": "12%"}, "Young's modulus": {"bar": "missed, with an error in a change of 21% (23% among films), against a bar of 11% and 64% for predicting no change", "least_change_taken_as_resolved": "26%"}, "refractive index": {"bar": "missed, with an error in a change of 4.1% among films, against a bar of 3.5% and 19% for predicting no change", "least_change_taken_as_resolved": "7%"}, "dielectric constant κ": {"bar": "missed, with an error in a change of 37% (45% among films), against a bar of 15% and 90% for predicting no change", "least_change_taken_as_resolved": "57%"}, "Tauc gap": {"bar": "missed, with an error in a change of 23%, against a bar of 9% and 39% for predicting no change", "least_change_taken_as_resolved": "26%"}, "mean bond length": {"bar": "missed, with an error in a change of 2.7% among films, against a bar of 2% and 22% for predicting no change", "least_change_taken_as_resolved": "4%"}, "mean coordination number": {"bar": "missed, with an error in a change of 13% (15% among films), against a bar of 10% and 69% for predicting no change", "least_change_taken_as_resolved": "17%"}}}, "atoms_in_the_cell": {"O": 71, "Si": 3, "Ta": 26}, "density_g_per_cm3": 7.009, "youngs_modulus_gpa": 93.892, "mean_coordination": 5.448, "mean_bond_length_angstrom": 1.926, "formation_energy_ev_per_atom": -3.019, "static_dielectric_constant": 16.025, "refractive_index": 2.05, "tauc_gap_ev": 4.809, "bulk_modulus_gpa": 64.032, "shear_modulus_gpa": 37.389, "electronic_dielectric_constant": 4.036, "hse06_gap_between_levels_at_gamma_ev": 4.797, "failures": [], "structure_from_the_learned_potential": {"cubic_cell_side_angstrom": 11.334, "positions_angstrom": {"O": [[2.971, 2.092, 4.25], [3.321, 8.417, 10.699], [5.149, 8.058, 7.421], [1.75, 10.224, 0.31], [4.074, 9.809, 2.15], [5.869, 7.067, 10.38], [10.338, 10.841, 7.311], [0.046, 3.337, 10.668], [7.268, 7.651, 1.21], [5.178, 0.361, 4.081], [7.868, 7.947, 6.661], [11.24, 8.627, 10.992], [9.471, 8.232, 4.673], [5.644, 9.616, 9.238], [9.104, 3.124, 8.999], [6.155, 10.169, 0.401], [10.377, 5.421, 8.523], [0.131, 9.324, 5.615], [11.165, 3.418, 6.755], [3.008, 6.054, 3.721], [7.4, 0.675, 9.774], [1.492, 1.336, 1.327], [10.307, 5.714, 5.157], [2.964, 2.876, 10.646], [4.361, 4.158, 2.583], [6.125, 5.468, 6.595], [2.417, 10.901, 3.42], [4.671, 7.212, 1.786], [11.1, 6.108, 11.14], [8.366, 3.942, 6.13], [1.087, 10.669, 8.838], [7.796, 5.005, 1.303], [7.29, 6.626, 4.355], [6.197, 9.404, 3.39], [2.601, 3.738, 6.32], [3.577, 6.393, 8.842], [4.158, 4.011, 8.443], [3.169, 9.299, 8.443], [1.904, 4.355, 1.547], [9.635, 2.001, 2.284], [5.239, 3.246, 5.117], [1.162, 0.886, 6.443], [8.748, 6.832, 10.271], [6.576, 4.489, 10.3], [4.845, 0.375, 8.312], [5.542, 2.121, 10.548], [4.104, 1.435, 1.899], [1.064, 7.645, 9.084], [1.888, 6.928, 1.388], [0.277, 8.839, 2.573], [0.428, 3.292, 4.264], [6.51, 2.931, 8.154], [10.97, 0.007, 3.639], [4.667, 7.844, 4.853], [8.268, 0.144, 3.482], [9.604, 1.912, 4.857], [5.793, 9.977, 5.814], [3.397, 10.469, 5.908], [1.382, 4.564, 8.628], [6.661, 2.592, 2.827], [2.456, 8.589, 4.344], [0.049, 1.656, 8.615], [9.034, 4.363, 3.495], [7.014, 1.562, 5.843], [4.148, 5.107, 0.115], [8.304, 10.41, 5.956], [3.937, 0.043, 11.053], [2.696, 6.519, 6.262], [9.988, 6.787, 2.245], [8.177, 2.679, 0.26], [9.973, 8.25, 8.085]], "Si": [[9.679, 0.973, 3.539], [3.13, 7.181, 4.849], [0.315, 0.302, 7.762]], "Ta": [[7.354, 6.229, 11.252], [5.813, 8.801, 1.682], [10.06, 3.755, 5.208], [6.352, 7.236, 5.995], [4.536, 7.885, 9.368], [7.029, 11.329, 4.926], [1.618, 2.464, 5.431], [2.921, 11.293, 1.368], [7.514, 2.563, 9.851], [2.788, 5.135, 7.645], [9.666, 9.191, 6.464], [9.162, 6.576, 3.942], [5.622, 11.296, 10.195], [10.602, 7.0, 9.424], [6.583, 3.502, 6.41], [4.668, 3.795, 10.223], [10.954, 3.508, 8.765], [1.684, 9.261, 9.952], [3.402, 5.768, 1.857], [4.686, 2.519, 3.35], [8.192, 3.288, 2.084], [0.831, 9.865, 3.962], [1.516, 2.97, 0.434], [0.11, 7.408, 1.123], [4.251, 9.958, 4.232], [4.548, 10.117, 7.396]]}}, "structure_relaxed_by_dft": {"cubic_cell_side_angstrom": 11.196, "positions_angstrom": {"O": [[2.862, 2.095, 4.103], [3.2, 8.112, 10.553], [5.095, 7.935, 7.336], [1.715, 9.99, 0.292], [4.039, 9.643, 2.11], [5.816, 7.288, 10.569], [10.17, 10.763, 7.211], [11.143, 3.327, 10.586], [7.395, 7.614, 1.376], [5.058, 0.38, 4.055], [7.817, 7.793, 6.574], [11.073, 8.501, 10.757], [9.325, 8.244, 4.527], [5.61, 9.499, 9.114], [8.995, 3.028, 8.791], [6.118, 10.09, 0.403], [10.192, 5.325, 8.363], [0.158, 9.142, 5.621], [11.055, 3.359, 6.643], [2.992, 5.872, 3.768], [7.346, 0.716, 9.693], [1.434, 1.263, 1.291], [10.128, 5.746, 5.137], [2.879, 2.92, 10.517], [4.395, 4.081, 2.518], [5.944, 5.385, 6.499], [2.396, 10.759, 3.382], [4.72, 7.086, 1.861], [11.109, 6.001, 10.988], [8.187, 3.946, 6.046], [1.112, 10.485, 8.637], [7.458, 4.972, 1.447], [7.142, 6.558, 4.244], [6.178, 9.373, 3.363], [2.47, 3.856, 6.103], [3.999, 5.973, 8.829], [3.96, 3.647, 8.177], [3.172, 9.096, 8.371], [1.879, 4.301, 1.59], [9.568, 2.002, 2.22], [5.051, 3.198, 5.065], [1.146, 0.869, 6.295], [8.678, 6.669, 10.23], [6.475, 4.578, 10.139], [4.798, 0.4, 8.197], [5.448, 2.179, 10.436], [4.064, 1.369, 1.817], [1.109, 7.419, 8.883], [1.911, 6.893, 1.483], [0.213, 8.818, 2.511], [0.328, 3.292, 4.122], [6.366, 2.944, 8.103], [10.893, 0.085, 3.691], [4.611, 7.771, 4.762], [8.225, 0.081, 3.374], [9.39, 1.944, 4.794], [5.727, 9.828, 5.736], [3.302, 10.281, 5.855], [1.383, 4.54, 8.564], [6.622, 2.454, 2.86], [2.396, 8.442, 4.241], [0.153, 1.632, 8.541], [8.934, 4.381, 3.444], [6.884, 1.536, 5.754], [4.061, 5.084, 0.108], [8.167, 10.296, 5.894], [3.84, 0.009, 10.847], [2.716, 6.564, 6.297], [9.934, 6.652, 2.182], [8.154, 2.825, 0.238], [9.849, 8.19, 8.048]], "Si": [[9.578, 0.996, 3.492], [3.089, 7.07, 4.808], [0.333, 0.305, 7.628]], "Ta": [[7.239, 6.182, 0.016], [5.848, 8.674, 1.656], [9.891, 3.789, 5.169], [6.267, 7.127, 5.899], [4.517, 7.748, 9.281], [6.95, 11.165, 4.785], [1.523, 2.485, 5.298], [2.861, 11.109, 1.328], [7.43, 2.598, 9.731], [2.793, 5.056, 7.544], [9.54, 9.085, 6.402], [9.018, 6.56, 3.843], [5.561, 11.195, 10.068], [10.487, 6.877, 9.308], [6.424, 3.41, 6.325], [4.562, 3.831, 9.97], [10.85, 3.463, 8.675], [1.64, 9.072, 9.771], [3.414, 5.668, 1.865], [4.63, 2.425, 3.301], [8.088, 3.266, 2.094], [0.81, 9.745, 3.954], [1.444, 2.941, 0.463], [0.16, 7.342, 1.106], [4.173, 9.805, 4.157], [4.523, 9.985, 7.298]]}}, "run_times": ["melt and quench on the learned potential PET-MAD-S 1.6, 5 runs (100 atoms): 4,510 to 5,148 s each on 4 vCPUs (AMD EPYC, Intel Xeon).", "r²SCAN+rVV10 relaxation in VASP, 6 runs (100 to 103 atoms): 278 to 1,186 s each on 16 vCPUs (AMD EPYC, Intel Xeon).", "r²SCAN response to a field in VASP, 4 runs (100 to 103 atoms): 1,064 to 2,287 s each on 16 vCPUs (AMD EPYC, Intel Xeon).", "r²SCAN response to a field in VASP (again, by damped steps, as the Born charges had missed their sum rule), 3 runs (100 atoms): 3,144 to 5,110 s each on 16 vCPUs (AMD EPYC).", "r²SCAN+rVV10 force constants in VASP, 4 runs (100 to 103 atoms): 480 to 1,070 s each on 16 vCPUs (AMD EPYC, Intel Xeon).", "r²SCAN+rVV10 elastic constants in VASP, 6 runs (100 to 103 atoms): 805 to 1,182 s each on 16 vCPUs (AMD EPYC, Intel Xeon).", "HSE06 levels in VASP, 4 runs (100 to 103 atoms): 197 to 302 s each on 16 vCPUs (AMD EPYC, Intel Xeon).", "r²SCAN optical spectrum in VASP, 4 runs (100 to 103 atoms): 574 to 918 s each on 16 vCPUs (AMD EPYC, Intel Xeon).", "melt and quench on the learned potential PET-MAD-S 1.6 (with VASP's single points, to correct its pressure) (103 atoms): 8,124 s on 4 vCPUs (AMD EPYC)."]}